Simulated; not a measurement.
{"film": "amorphous In–Ga–Zn oxide (In:Ga:Zn = 3:1:1)", "defect": "one added O", "series": "Added O atoms in amorphous In–Ga–Zn oxide (In:Ga:Zn = 3:1:1), from site to site", "method": "Plane-wave PAW DFT in our DFT code, at the one k-point (¼, ¼, ¼) and at the film's own fixed lattice. r²SCAN found the structures, with the middle of a smooth cutoff at 330 eV in the searches and then at 540 eV. HSE06, DD-PBE0 and HISS are single points at those structures, at 510 eV. DD-PBE0 has 1/ε∞ = 0.26 of exact exchange, by the film's calculated ε∞, and HISS is a double range-separated hybrid. An even number of electrons was relaxed without spin, and then tested for a lower magnetic state in r²SCAN, but in the hybrids only at a peroxide's saddles with a narrow gap. \"HSE06, relaxed\" is no single point, but has each structure converged again in HSE06. At each charge DFT relaxed starting structures about the site. Where a first round of those gave a form of the wanted sort, with an even number of electrons, a learned potential proposed more. The lowest form of that sort was taken, which needn't be the lowest in the cell. Where hops were searched, it then settled, step by step, into any lower minimum that it reaches with its charge kept, either over less than 0.2 eV or, if that minimum is no hop away, by a way no higher than its lowest hop. The film wasn't annealed about it. At −2 the added O is an oxide ion like the rest, and is taken to be the one that is left over when all O are matched to the perfect film's sites by the least movement. At 0 two O are bonded, as a peroxide. The first starts lay within about 3.5 Å of the chosen O, and were followed wherever they relaxed to. The charge −1, which has one hole within 4.2 Å of the added O, was searched from their forms. A single hole counts as trapped if two atoms have at least 0.45 of its spin in r²SCAN, by Hirshfeld's moments. r²SCAN tends to spread a hole, and to distort the film too little about it. It may find none where a hybrid would, and the hybrids' single points may bind one too weakly. That, or a missed form, would make the correlation energy U too low. So a hole was also relaxed in HSE06 directly, with the metals pushed back from one O near the defect, and the spin set there. It began from r²SCAN's lowest minimum, or from the form with no hole, and r²SCAN's starts may include its result. In \"HSE06, relaxed\", levels and comparisons between sites take the lower of the two forms, unless that hole went over 4.2 Å away. Where it's over 0.1 eV the lower, those comparisons leave out the other methods' values that involve this charge, as a film's means always do. They leave out those values in every method where HSE06's hole didn't stay at the defect, and r²SCAN's lies over 0.2 eV above one that spread or went elsewhere. A formation energy has the Fermi level at the same method's conduction edge, counts O from ½O₂ at rest, and has Kumagai and Oba's correction for a charge's images. A level (q/q′) is the Fermi level at which those charges' lowest forms tie. Unless they say otherwise, levels are counted from the same method's conduction edge in the perfect cell, with its atoms at rest, so a positive one is in the band. The valence edge is that cell's highest filled level, and a level under it means that the holes would rather be in the band. Two charges' forms may lie at different places, and what is calculated from both then includes the energy of that move. The edges are from a 2×2×2 mesh through Γ. Electrons that spread over more than a quarter of the atoms are the band's, and give no value. Atoms' charges and spins, lengths and harmonic wavenumbers are r²SCAN's, the last with all but the defect's own atoms held. A free energy adds the ideal gases, those atoms' modes and an O₂'s spin states, less the chosen O's three modes for each O of the film that those atoms include or replace, and no other change in the film's vibrations or edges. To see whether the glass itself had relaxed, each of r²SCAN's forms was undone and relaxed, which can miss a gain. A form one hop away wasn't, and may include one. It's the end of a hop that was recorded, and others may end lower. In, Ga and Zn count as bonded to O, F or N within 2.65, 2.35 and 2.5 Å, and to Cl within 0.35 more. Two anions are bonded within 2.1 Å, or 2.3 with Cl. A metal's count of O leaves out an added O₂. Its bond to O is broken or made if it passes that length by 0.15 Å on both sides. Coordinates are in Å from the middle of the defect's anions, or from the O that has most of a lone hole, as are a form's distances to the chosen site and to other forms. The film's change leaves out any atom that is added or taken out, with its bonds.", "film's_making": "The film is modelled by 8 cubic, periodic and stoichiometric cells of 168 atoms, with no surface and no hydrogen of their own. A learned potential cooled each from a melt, at 10 K/ps from 1,900 to 700 K, at no pressure. r²SCAN relaxed the cells to zero pressure, though a cube keeps a shear stress of about 1 GPa, and aged them: it put a vacancy (neutral, and +2) or a proton at each O, or a hydride beside each metal atom, relaxed, undid that and relaxed again, and kept any form that was over 0.04 eV lower with no O–O or metal–metal bond. A wider search can still find lower ones. A sputtered or ALD film isn't made so, and its structure may differ.", "known_errors": "At 30 sites of ten such defects in three compositions, r²SCAN's search was repeated with up to twice the starts and other random shakes. Of their 55 forms, 51 kept their energy within 0.05 eV. The other four differed by 0.3 to 0.5 eV (20 to 35% of r²SCAN's mean gap), two each way, so a search can miss a lower form. In cells four times as large, relaxed again in r²SCAN at the lower cutoff and with no new search, 55 formation energies moved by 0.13 eV, and 39 levels by 0.12 (root mean squares; both about 9% of that gap). Those of charged added O, of two holes and of two trapped electrons moved by up to 0.5. At the same structures, 16 r²SCAN levels differed in VASP by 0.04 eV, and 47 formation energies by 0.08 (root mean squares; 3 and 6% of that gap). From each method's conduction edge, 27 two-electron levels of added O, and of N, F or Cl in an O's place, lay on average 0.60 eV higher in r²SCAN than in the RPA with G₀W₀'s edge, and 0.42 higher in HSE06 (20 and 14% of G₀W₀'s gap). DD-PBE0's and HISS's differed from the RPA's by 2 and 4% of it (root mean squares).", "lab_check": "No energy or level of this defect in an amorphous film was compared with a measurement, so those and their trends with composition are unchecked. We found no sound measured energy of a peroxide of In, Ga or Zn. In crystals, the enthalpies of making Li₂O₂, SrO₂ and BaO₂ from their metals' oxides and O₂ were compared with measured ones, at 298 K and with r²SCAN's harmonic modes. HSE06's were too high by 0.29 eV for each added O (a root mean square; 49% of their size), which misses our bar of 0.2 eV, DD-PBE0's by 49%, HISS's by 41% and r²SCAN's by 27%. HSE06's changes between metals were off by 17% of the measured changes, within our bar of 50%. HSE06's gap of amorphous InGaZnO₄ is 21% under measured ones, and DD-PBE0's and HISS's are 8 to 9% over.", "cell": {"atoms": "In42 Ga14 Zn14 O98", "side_Å": 12.91, "film's_density_g/cm³": 6.27}, "site": "cell 2, site 106, an O that was chosen at random, apart from its cell's others", "cell's_gap_eV": {"r²SCAN": 1.07, "HSE06": 2.12, "DD-PBE0": 2.9, "HISS": 3.01, "HSE06, relaxed": 2.19}, "calculated_static_permittivity_in_the_correction": 13.9, "charges": [{"charge": "0", "starting_structures": "51", "it_is": "a peroxide ion", "bonds": ["O–O at 1.464 Å"], "its_anions": [{"atom": "O", "its_metals_(and_how_many_O_each_has)": "In at 2.16 Å (6 O), In at 2.19 Å (6 O)", "Bader_charge_e": -0.7}, {"atom": "O", "its_metals_(and_how_many_O_each_has)": "In at 2.16 Å (6 O), In at 2.19 Å (5 O), Zn at 2.48 Å (5 O)", "Bader_charge_e": -0.72}], "from_the_chosen_site_Å": 3.13, "film's_change": {"furthest_move": "O by 0.66 Å", "move_over_0.5_Å": "1 O", "bonds_broken": "1 In–O"}, "atoms_within_3.5_Å_xyz": "O 0.48 -0.12 -0.54; O -0.48 0.12 0.54; In 0.04 -1.68 1.68; In -0.31 2.17 1.17; In 2.49 0.36 0.08; In 0.15 -0.01 -2.70; O 1.90 -0.71 1.98; O 1.63 2.37 0.25; O -0.61 -2.86 0.11; O 1.81 -1.29 -2.11; Zn -2.82 0.32 1.33; O -1.14 2.90 -0.52; O -3.12 -0.02 -0.57; O -1.70 -0.84 2.55; O -1.10 -1.88 -2.46; In -2.47 -2.14 -0.76; O 0.36 1.42 3.16", "its_own_atoms'_wavenumbers_cm⁻¹": [896, 496, 462, 328, 299, 237], "formation_energy_eV": {"r²SCAN": 0.88, "HSE06": 0.95, "DD-PBE0": 0.94, "HISS": 0.75, "HSE06, relaxed": 0.95}, "to_add_for_a_free_energy_eV": {"against": "0.2 bar of O₂"}}, {"charge": "−1", "starting_structures": "9", "its_anions": [{"atom": "O", "its_metals_(and_how_many_O_each_has)": "In at 2.21 Å (6 O), In at 2.27 Å (6 O)", "Bader_charge_e": -0.75, "spin": 0.87}], "atoms_with_at_least_0.1_of_the_hole's_spin": [{"atom": "O", "its_metals_(and_how_many_O_each_has)": "In at 2.21 Å (6 O), In at 2.27 Å (6 O)", "Bader_charge_e": -0.75, "spin": 0.87, "is_the_defect's_own_atom": true}], "from_the_chosen_site_Å": 6.0, "film's_change": {"furthest_move": "O by 0.28 Å"}, "atoms_within_3.5_Å_xyz": "O 0.00 0.00 0.00; In 1.34 0.02 1.75; In -1.70 1.25 0.84; O -0.79 0.08 2.54; O -1.56 -2.25 0.92; O -0.68 2.84 -0.21; O 2.45 -1.51 -0.78; In 0.85 -2.36 -1.74; O -3.13 -0.02 -0.25; O 1.56 -2.19 1.79; O 1.03 2.16 2.23; O -1.11 -2.11 -2.40; Ga -0.03 -3.13 1.51", "formation_energy_eV": {"r²SCAN": 0.26, "HSE06": 0.4, "DD-PBE0": 0.04, "HISS": -0.18, "HSE06, relaxed": 0.36}, "of_which_the_images'_correction_in_r²SCAN_eV": 0.11, "the_hole_as_it_relaxed_in_HSE06_directly,_with_that_method's_lengths_and_spins": {"its_anions": [{"atom": "O", "its_metals_(and_how_many_O_each_has)": "In at 2.20 Å (6 O), In at 2.26 Å (6 O)", "spin": 0.91}], "atoms_with_at_least_0.1_of_the_hole's_spin": [{"atom": "O", "its_metals_(and_how_many_O_each_has)": "In at 2.20 Å (6 O), In at 2.26 Å (6 O)", "spin": 0.91, "is_the_defect's_own_atom": true}], "from_the_chosen_site_Å": 6.0, "from_the_other_charges'_forms_Å": {"0": 6.0, "−2": 0.1}, "film's_change": {"furthest_move": "O by 0.27 Å"}, "formation_energy_eV": {"HSE06, relaxed": 0.36}}}, {"charge": "−2", "starting_structures": "48", "it_is": "an oxide ion", "its_anions": [{"atom": "O", "its_metals_(and_how_many_O_each_has)": "In at 2.07 Å (5 O), In at 2.12 Å (6 O), In at 2.16 Å (5 O)", "Bader_charge_e": -1.27}], "from_the_chosen_site_Å": 6.05, "film's_change": {"furthest_move": "In by 1.17 Å", "move_over_0.5_Å": "1 In and 1 O", "bonds_broken": "3 In–O"}, "atoms_within_3.5_Å_xyz": "O 0.00 0.00 0.00; In 0.36 -1.66 -1.20; In 1.22 -0.05 1.74; In -1.69 1.09 0.77; O -0.90 -0.04 2.58; O 2.38 -1.49 -0.69; O -0.84 2.81 -0.24; O -1.78 -2.41 0.90; O 0.88 2.09 2.19; O 1.39 -2.26 1.81; O -3.27 -0.10 -0.25; O 0.79 -0.73 -3.12; O -1.37 -2.19 -2.30", "its_own_atoms'_wavenumbers_cm⁻¹": [575, 436, 269], "highest_filled_Kohn–Sham_level,_where_it's_over_the_valence_edge_and_lies_at_the_defect,_from_the_conduction_edge_eV": {"r²SCAN": -0.63, "HSE06": -1.64, "DD-PBE0": -2.43, "HISS": -2.59, "HSE06, relaxed": -1.7}, "formation_energy_eV": {"r²SCAN": -0.3, "HSE06": -0.33, "DD-PBE0": -1.0, "HISS": -1.16, "HSE06, relaxed": -0.41}, "of_which_the_images'_correction_in_r²SCAN_eV": 0.46, "to_add_for_a_free_energy_eV": {"against": "0.2 bar of O₂", "100 °C": 0.38}}], "between_the_charges'_forms_in_r²SCAN_Å": {"0 and −1": 6.0, "0 and −2": 6.0, "−1 and −2": 0.2}, "levels_from_the_conduction_edge_eV": {"(0/−2)": {"r²SCAN": -0.59, "HSE06": -0.64, "DD-PBE0": -0.97, "HISS": -0.95, "HSE06, relaxed": -0.68}, "(0/−1)": {"r²SCAN": -0.62, "HSE06": -0.55, "DD-PBE0": -0.89, "HISS": -0.93, "HSE06, relaxed": -0.59}, "(−1/−2)": {"r²SCAN": -0.55, "HSE06": -0.73, "DD-PBE0": -1.04, "HISS": -0.98, "HSE06, relaxed": -0.76}}, "those_levels_over_the_valence_edge_eV": {"(0/−2)": {"r²SCAN": 0.48, "HSE06": 1.48, "DD-PBE0": 1.93, "HISS": 2.05, "HSE06, relaxed": 1.52}, "(0/−1)": {"r²SCAN": 0.44, "HSE06": 1.57, "DD-PBE0": 2.01, "HISS": 2.08, "HSE06, relaxed": 1.6}, "(−1/−2)": {"r²SCAN": 0.51, "HSE06": 1.39, "DD-PBE0": 1.86, "HISS": 2.03, "HSE06, relaxed": 1.43}}, "correlation_energy_U,_the_second_electron's_level_less_the_first's_eV": {"r²SCAN": 0.07, "HSE06": -0.17, "DD-PBE0": -0.15, "HISS": -0.05, "HSE06, relaxed": -0.17}, "stablest_of_these_charges_at_the_conduction_edge,_before_any_hop": {"r²SCAN": "−2", "HSE06": "−2", "DD-PBE0": "−2", "HISS": "−2", "HSE06, relaxed": "−2"}, "those_methods_agree_on_it": true, "note_on_the_runs": "A run of rough relaxations has up to four, with the time of all and the steps of the longest.", "run_times": ["rough r²SCAN relaxations of a search, in our DFT code, 41 runs (168 to 169 atoms): 75 to 964 s each on 4 vCPUs (AMD EPYC, Intel Xeon).", "relaxations with a learned potential, and not DFT, 2 runs (169 atoms): 5 to 6 s each on one shared H100.", "r²SCAN relaxation and single point, in our DFT code, 4 runs (169 atoms): 165 to 675 s each on 8 vCPUs (AMD EPYC, AMD EPYC 9755, Intel Xeon).", "single points in HSE06, DD-PBE0, HISS, with the search for lower states, in our DFT code, 4 runs (169 atoms): 44 to 120 s each on one H100.", "HSE06 relaxation and single point, in our DFT code, 5 runs (169 atoms): 22 to 63 s each on one H100.", "r²SCAN force constants by finite differences, in our DFT code, 3 runs (168 to 169 atoms): 247 to 1,417 s each on 8 vCPUs (AMD EPYC, Intel Xeon).", "the molecule O₂ in each method, in our DFT code (2 atoms): 46 s on one H200.", "r²SCAN relaxation and single point, in our DFT code (168 atoms): 20 s on one H200.", "single points in HSE06, DD-PBE0, HISS, with the search for lower states, in our DFT code (168 atoms): 60 s on one H200.", "HSE06 relaxation and single point, in our DFT code (168 atoms): 28 s on one H200.", "single points in r²SCAN, HSE06, DD-PBE0, HISS, with the search for lower states, in our DFT code (168 atoms): 138 s on one H200.", "single points in HSE06, with the search for lower states, in our DFT code (168 atoms): 41 s on one H200."]}